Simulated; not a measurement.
{"formula": "Ag2WO4", "space_group": "Pnnm", "property": "point defect", "of": {"defect": "O vacancy", "site": ["O", "8h", 0.1857, 0.4228, 0.2637]}, "method": {"name": "r²SCAN supercell at one k-point, searched from several starting structures in PBEsol, corrected for its size, and set against HSE06's band edges", "program": "VASP 6.6.1, with our DFT code for the band edges and the permittivity, and pydefect 0.10.1 for the correction", "known_error": "Seven anion vacancies' levels were 0.6 eV from measured ones on average; formation energies were 0.5 eV off for Schottky and Frenkel pairs, nearly all in halides, and a like calculation of neutral oxygen vacancies was 0.8 eV off."}, "notes": ["Only the nearest neighbours are listed, so longer bonds may be left out. In such a compound of W, HSE06's gap may be too wide as well as too narrow, and the levels' depths err with it. The edges' error also passes into the formation energies of charged states, and of those with a shallow or localised carrier.", "The remaining notes are on the crystal's structure and ground state.", "r²SCAN puts Cu's and Ag's filled d levels too high, so such a compound's gap is typically 0.8 to 1.5 eV too narrow, and can close."], "caution": "Some of these results are doubtful; see the notes after them.", "structure": {"cell": {"a": 6.169, "b": 10.136, "c": 12.125}, "sites": [["Ag", "2a", 0, 0, 0], ["Ag", "2c", 0, 0.5, 0], ["Ag", "4e", 0, 0, 0.2818], ["Ag", "8h", 0.0117, 0.2456, 0.1491], ["W", "4f", 0, 0.5, 0.3558], ["W", "4g", 0.4858, 0.7262, 0], ["O", "4g", 0.2961, 0.3896, 0], ["O", "4g", 0.3391, 0.916, 0], ["O", "8h", 0.1655, 0.6535, 0.3896], ["O", "8h", 0.1823, 0.1748, 0.3867], ["O", "8h", 0.1857, 0.4228, 0.2637]], "relaxed_in": "r²SCAN", "starting_structure": "a calculated one from the Materials Project"}, "values": {"host_band_gap_eV": 2.9, "stable_charges": [2, 0, -1], "further_charges_may_be_stable": true, "transition_levels": [{"charges": "+2/0", "above_valence_band_eV": 1.76, "below_conduction_band_eV": 1.14}, {"charges": "0/-1", "above_valence_band_eV": 2.49, "below_conduction_band_eV": 0.41}], "formation_energy_with_fermi_level_at_valence_band_top_eV": {"+2": -0.39, "+1": 1.63, "0": 3.13, "-1": 5.62}, "formation_energy_with_fermi_level_in_mid_gap_eV": 2.51, "growth_for_these_energies": {"chemical_potentials_from_elements_at_0_K_eV": {"O": -0.54}, "in_equilibrium_with": ["elemental Ag", "solid Ag₂W₂O₇ from the Materials Project"]}, "unpaired_electrons": {"+2": 0, "0": 0, "-1": 1}, "capture_of_a_carrier": {"charge_before": 0, "captures": "hole", "zero_phonon_line_eV": 1.5, "relaxation_energy_eV": 0.72, "mean_phonon_energy_meV": 32, "huang_rhys_factor": null, "classical_barrier_to_nonradiative_capture_eV": 0.21, "emission_peak_if_radiative_eV": 0.77, "emission_width_at_300_K_eV": 0.48}}, "ground_state": {"method": "r²SCAN", "program": "our DFT code", "energy_above_hull_meV_per_atom": 0, "magnetic_order": "none"}, "notes_on_the_results": {"notes": ["Charges from +2 to −2 were calculated, in a supercell of 112 atoms whose images lie 11.9 Å apart. There, at one mean-value k-point, away from Γ, VASP relaxed 14 defect structures with PBEsol, and then, with r²SCAN, the best at each charge that the defect held. A relaxation stops, often at its first step in the second functional, once it is predicted to gain under 4 meV more in the first or 8 meV in the second, and that gain is counted. One that runs out of steps may have up to 50 meV left. The size correction (after Kumagai and Oba) uses a static permittivity taken as 13 to 24 by axis. In our DFT code's perturbation theory with r²SCAN a polar vibration is too near zero in frequency to fix the permittivity, and that vibration is taken as real and very soft. Of three sites it is on the one that is lowest at a charge of +2, by 0.15 and 0.41 eV in PBEsol. Its other charges were started only there, and on another site its levels may differ. Of the five sites that O has, only three were calculated.", "Aligned by the mean electrostatic potential, HSE06's valence-band top lies 0.76 eV below r²SCAN's, and its conduction-band bottom 0.32 eV above r²SCAN's, whose gap is 1.82 eV with the supercell's settings. These values leave out spin–orbit coupling, which narrows the ground state's gap by 0.06 eV. Unless it is said below, a deep level stays put while those edges move, so its depth changes by that edge's shift.", "The level (+2/0) takes more than one electron at once (negative U), and there the charge +1 lies 0.26 eV higher. It isn't clear whether one of its orbitals shifts with a band edge from r²SCAN to HSE06, which leaves its level (−1/−2) unsettled.", "At a charge of +2, one O atom nearby moves 1.2 Å, to lie between two empty sites, and then has 1 W at 1.79 Å. At a charge of 0, one Ag atom nearby moves 1.0 Å towards the site, and then has 5 O at 2.41 to 2.94 Å, 2 Ag at 2.72 to 2.93 Å and 1 W at 2.89 Å, while one other Ag atom moves 0.8 Å towards the site. At a charge of −1, with one unpaired electron and 72% of the atoms' spin on one W, one Ag atom nearby moves 1.0 Å towards the site, and then has 4 O at 2.46 to 2.93 Å, 2 Ag at 2.73 to 2.86 Å and 1 W at 2.89 Å, while one other Ag atom moves 0.8 Å towards the site. At a charge of −2, its nearest W (at first 1.78 Å away) moves about 0.05 Å outwards, and its nearest Ag (at first 2.16 Å away) moves about 0.75 Å inwards.", "By these energies the crystal can't form from O₂ at 1000 K and 1 bar (−1.10 eV for O), so the growth that needs the least of that gas is taken, whether or not it is the best.", "At a charge of 0 the defect can capture a hole from the valence-band top, which frees 1.50 eV. The atoms then move, by 8.0 amu^½ Å in mass-weighted distance, and give 0.72 eV to phonons, so the emission peaks at 0.77 eV. Of that relaxation, 0.20 eV is the correction for the cell's size, mostly for the ions' polarisation beyond it. The motion and its forces are only those within the cell. By the forces that set off that motion, the phonons' mean energy is 32 meV, and so the Huang–Rhys factor is 23. That makes the band 0.36 eV wide at half its height in the cold, and 0.48 eV at 300 K. The two states' parabolas cross 0.21 eV up, which is the classical barrier to capture without light. Any error in HSE06's gap passes into these energies. This capture is at the level (+1/0), 1.50 eV above the valence-band top and 1.40 eV below the conduction-band bottom. That isn't among the levels above, since the state at a charge of +1 misses being stable by 0.26 eV where it comes nearest. In that state, with one unpaired electron and 37% of the atoms' spin on one W, its nearest W (at first 1.78 Å away) moves about 0.25 Å outwards, and its nearest Ag (at first 2.16 Å away) moves about 0.75 Å inwards. Stiff modes rule the phonons' mean energy, and far softer ones the atoms' motion, so that Huang–Rhys factor can't be trusted. In our tests in GaN, this method's emission peaks were 0.15 to 0.9 eV too low.", "The energy at a charge of −2 turns on whether one of its orbitals shifts with a band edge from r²SCAN to HSE06, so neither that nor its levels are settled. Whether a charge more negative than −1 is stable isn't known, since that turns on an energy that this method can't give.", "These numbers aren't settled, and are only for information. With the Fermi level at the valence-band top, the formation energy came out at 8.50 eV at a charge of −2. Counted from the valence-band top, the runs put the level (−1/−2) at 2.88 eV.", "With the Fermi level less than 0.20 eV above the valence-band top its energy is below zero, so it would form until it had pushed the Fermi level back.", "The remaining notes are on the crystal's structure and ground state.", "The crystal's relaxation began in space group Pnn2 with 56 atoms in the primitive cell, and ended within 0.03 Å of the higher symmetry of space group Pnnm."]}, "run_times": {"this_property": ["Our DFT code, r²SCAN single point (56 atoms, 12 k-points): 41 s on 4 vCPUs (AMD EPYC).", "Our DFT code, r²SCAN single point (56 atoms, 48 k-points): 33 s on 16 vCPUs (AMD EPYC).", "Our DFT code, HSE06 single point with band energies (56 atoms, 8 k-points, bands at 3 k-points): 6.5 min on 32 vCPUs (AMD EPYC).", "Our DFT code, r²SCAN single point with band energies (56 atoms, 45 k-points, bands at 4 k-points): 31 s on 16 vCPUs (AMD EPYC).", "Our DFT code, r²SCAN DFPT Γ-point phonons, permittivity and Born charges with their ground state (56 atoms, 24 k-points, further k-points of its own for the field's response): 10 min on 16 vCPUs (AMD EPYC).", "Our DFT code, r²SCAN DFPT Γ-point phonons with their ground state (56 atoms, 90 k-points): 50 min on 16 vCPUs (Intel Xeon).", "pydefect, finite-size charge corrections, 18 runs: 2 to 3 s each on 4 vCPUs, summing to 40 s.", "Its runs, timed or not, include those on the perfect crystal, and any on an element, but not those behind its hull of competing phases."]}}